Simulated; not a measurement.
{"formula": "TlInP2Se6", "space_group": "P-1", "property": "the band gap as a Kohn–Sham gap plus an explicit derivative discontinuity", "method": {"name": "the GLLB-SC potential, starting from the crystal as relaxed in r²SCAN+rVV10", "program": "GPAW 26.7.0", "run_in": "GLLB-SC", "in_general": "Kuisma and colleagues' potential (2010) models exact exchange, and jumps when an electron is added. It runs self-consistently on the ground state's structure, in any antiferromagnetic order, without spin–orbit coupling. Against measured gaps (Tran and Blaha's list, 2017), at measured cells, ours err by 0.35 eV without bias for 29 common s–p semiconductors. They average 0.8 eV too high for 19 wide-gap insulators, and 0.9 too low for four copper(I) compounds. GPAW gives the levels and the discontinuity, and our own scripts find the band edges. Any check in JDFTx uses pseudopotentials from an atomic solver of our own, since it can't read GPAW's files."}, "values": {"band_gap_in_GLLB-SC_in_eV": 2.5, "excess_of_the_least_direct_gap_over_the_band_gap_in_GLLB-SC_in_eV": 0.15}, "structure": {"cell": {"a": 6.47, "b": 7.585, "c": 12.169, "alpha": 100.61, "beta": 93.65, "gamma": 113.3}, "sites": [["Tl", "2i", 0.185, 0.3244, 0.0385], ["In", "2i", 0.293, 0.0689, 0.5919], ["P", "2i", 0.0689, 0.6562, 0.2958], ["P", "2i", 0.1996, 0.9485, 0.2458], ["Se", "2i", 0.0545, 0.2848, 0.5383], ["Se", "2i", 0.0944, 0.9788, 0.7758], ["Se", "2i", 0.2003, 0.5556, 0.8321], ["Se", "2i", 0.3292, 0.9146, 0.0897], ["Se", "2i", 0.3585, 0.5775, 0.3152], ["Se", "2i", 0.4685, 0.1587, 0.3898]], "relaxed_in": "r²SCAN+rVV10", "starting_structure": "a measured one from the Crystallography Open Database"}, "notes_on_the_results": {"notes": ["Band gap in GLLB-SC, by GPAW, on the structure that r²SCAN+rVV10 gave: 2.50 eV, indirect, from the zone-boundary point k = (0, 0.5, 0) to a point near k = (0, −0.09, 0.4). The least direct gap is 2.65 eV, at a point near k = (−0.45, 0.36, 0.39). Here k is in the reciprocal axes of the conventional cell.", "The Kohn–Sham levels lie 1.77 eV apart, and the derivative discontinuity raises the empty ones by 0.73 eV.", "Band gap in r²SCAN+rVV10 itself, by our DFT code in the ground state: 1.77 eV, indirect, from a point near k = (0.43, −0.39, 0.52) to a point near k = (0, −0.09, 0.4)."]}, "run_times": {"this_calculation": ["GPAW, GLLB-SC ground state and band-edge search (20 atoms, 18 k-points): 33 min on 16 vCPUs (AMD EPYC)."]}}